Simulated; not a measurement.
{"material": "ErGa₃ on Si(001)", "family": "metallic compounds on silicon and germanium", "design": {"semiconductor": "Si", "face": "(001)", "contact": "ErGa3"}, "name": "ErGa₃ on Si(001)", "semiconductor": "Si", "semiconductor_face": "(001)", "contact": "ErGa3", "contact_structure": "relaxed from COD 1525486", "contact_space_group": "Pm-3m", "spin": "none, so any magnetic order is left out", "terminating_element": null, "segregated_element": null, "method": "Periodic cells of alternating semiconductor and contact, each with two interfaces and its own orientation of the contact, which takes the strain. The learned potential PET-MAD chose each cell's endings and arrangement. Our DFT code then relaxed all but the semiconductor's middle in r²SCAN (PAW, 480 eV). A barrier joins r²SCAN's Fermi level to the bulk's HSE06 band edges through the electrostatic potential in that middle, with spin–orbit coupling in the valence edge. It and the interface energy are means of the cell's two interfaces. The interface energy is against the bulk semiconductor and the strained contact, whose strain energy is the learned potential's, at the chemical potentials given, which are in the middle of any range that is left free, and against the pure element for any added atoms. That with no reservoir has each cell at the potentials that favour it least, of those that the two crystals allow. A relaxation has settled once its forces are under 0.12 eV/Å and the next step promises under 0.03 eV, or once they are under 0.35 eV/Å and two steps have gained under 0.03 eV.", "check_against_measurements": {"summary": "This method failed its comparison with measurements on such contacts. Against published barriers of 12 compound contacts on Si and Ge, half of them sputtered nitrides and most with one reading, it was 0.30 eV off (root mean square). The difference between two contacts was 0.36 eV off, which is worse than the 0.26 eV of predicting none, and had the right sign in only 7 of 18 pairs that differ by 0.2 eV or more. Three of the nitrides, including the worst miss, had an amorphous layer at the interface, which the calculation lacks, but it fails without them too. SiGe and interface energies are unchecked. So these values are this method's, and aren't known to be a real contact's.", "properties": {}}, "known_limit": "Where our DFT code holds a lanthanide's 4f shell in the core, it uses pslibrary's PAW files with an added f projector. That projector was set by agreement with VASP, so a repeat in VASP isn't wholly independent.", "notes": ["with one cell, the barrier is that of the arrangement found, and another search could give a different one", "the 4f electrons of Er are held in the core, as for a trivalent atom", "every interface is clean and at 0 K; the search lets the outer 3 to 4 Å of each crystal mix, which for a reactive metal can take up most or all of the contact, as that may be only 11 Å thick", "the search is short and can miss the lowest arrangement, and the barriers have no image lowering or band bending", "the k-mesh is shifted to leave out the zone's centre, so states at a band's very edge aren't sampled; a negative barrier means that the Fermi level lies in the band, and its size is rough", "VASP supplied the band edges' small steps from the k-mesh to the true extrema, and the spin–orbit shift", "the learned potential was given Y in place of Er"], "electron_barrier_eV": 0.25, "hole_barrier_eV": 0.87, "hse06_band_gap_eV": 1.12, "interface_energy_J_per_m2": 0.82, "interface_energy_with_no_reservoir_J_per_m2": 1.37, "values_are": "means over the cells", "cells_without_a_result": 0, "barrier_standard_error_eV": 0.14, "barrier_standard_error_is": "from the 0.14 eV by which such a contact's cells usually scatter", "chemical_potentials_against_the_elements_eV": {"Si": 0.0, "Er": -1.09, "Ga": -0.36}, "cells": [{"contact_face": "(100)", "contact_strains_percent": [2.3, 2.3], "area_angstrom2": 74.0, "formula": "Er18Ga40Si89", "electron_barrier_eV": 0.25, "hole_barrier_eV": 0.87, "interface_energy_J_per_m2": 0.82, "rough_electron_barriers_at_the_semiconductors_upper_and_lower_faces_from_the_field_in_its_middle_eV": [0.16, 0.33], "k_mesh": [4, 4, 1], "largest_force_eV_per_angstrom": 0.06, "relaxation_settled": true, "thickest_mixed_layer_angstrom": 0.6, "contact_atoms": 58, "contact_atoms_over_3.6_angstrom_from_the_semiconductors": 41, "structure_from_the_learned_potential": {"lattice_angstrom": [[3.846, 7.693, 0.0], [-7.693, 3.846, 0.0], [2.006, -3.294, 40.193]], "species": ["Ga", "Ga", "Ga", "Ga", "Ga", "Ga", "Ga", "Ga", "Ga", "Ga", "Ga", "Er", "Er", "Er", "Er", "Ga", "Si", "Si", "Si", "Si", "Er", "Si", "Si", "Si", "Si", "Si", "Si", "Si", "Si", "Si", "Si", "Si", "Si", "Si", "Si", "Si", "Si", "Si", "Si", "Si", "Si", "Si", "Si", "Si", "Si", "Si", "Si", "Si", "Si", "Si", "Si", "Si", "Si", "Si", "Si", "Si", "Si", "Si", "Si", "Si", "Si", "Si", "Si", "Si", "Si", "Si", "Si", "Si", "Si", "Si", "Si", "Si", "Si", "Si", "Si", "Si", "Si", "Si", "Si", "Si", "Si", "Si", "Si", "Si", "Si", "Si", "Si", "Si", "Si", "Si", "Si", "Si", "Si", "Si", "Si", "Si", "Si", "Si", "Si", "Si", "Si", "Si", "Er", "Si", "Si", "Si", "Si", "Er", "Er", "Er", "Ga", "Ga", "Er", "Ga", "Ga", "Ga", "Ga", "Ga", "Ga", "Ga", "Ga", "Ga", "Ga", "Ga", "Ga", "Ga", "Ga", "Er", "Er", "Er", "Er", "Ga", "Ga", "Ga", "Ga", "Ga", "Ga", "Ga", "Ga", "Ga", "Ga", "Ga", "Ga", "Er", "Er", "Er", "Er"], "cartesian_positions_angstrom": [[-4.331, 10.091, -17.008], [-5.376, 3.418, -16.928], [-2.504, 4.424, -16.902], [-0.761, 8.446, -16.938], [-6.372, 6.447, -16.89], [-1.39, 1.93, -16.934], [-3.498, 7.459, -16.874], [0.288, 5.072, -16.836], [1.327, 7.352, -15.622], [-4.474, 5.513, -15.193], [-2.45, 9.247, -14.978], [-7.407, 4.32, -14.893], [-1.509, 6.362, -14.817], [-3.363, 2.523, -14.658], [-5.36, 8.48, -14.46], [-0.377, 3.328, -14.363], [1.78, 7.473, -13.17], [-1.983, 4.41, -12.799], [-5.806, 2.973, -12.772], [-1.946, 8.312, -12.663], [-5.707, 5.778, -12.383], [0.023, 3.938, -11.68], [3.674, 7.607, -11.683], [-3.95, 7.808, -11.605], [0.067, 7.692, -11.602], [-3.811, 3.692, -11.531], [-0.045, 1.938, -10.297], [0.031, 5.775, -10.229], [-3.796, 5.787, -10.233], [-3.92, 9.632, -10.157], [0.064, 9.536, -10.13], [-5.783, 5.769, -8.907], [-1.885, 5.775, -8.863], [-1.933, 9.62, -8.865], [-1.873, 1.913, -8.803], [1.887, 5.797, -8.795], [-5.761, 3.851, -7.51], [1.912, 3.841, -7.5], [-1.939, 7.7, -7.493], [-1.908, 3.859, -7.482], [1.935, 7.697, -7.434], [-0.013, 7.7, -6.117], [-3.844, 3.85, -6.132], [-3.858, 7.686, -6.128], [-7.669, 3.847, -6.114], [0.006, 3.845, -6.119], [0.0, 9.616, -4.76], [-3.846, 5.77, -4.76], [-3.846, 9.616, -4.76], [0.0, 1.923, -4.76], [0.0, 5.77, -4.76], [1.923, 5.77, -3.4], [-1.923, 1.923, -3.4], [-1.923, 5.77, -3.4], [-1.923, 9.616, -3.4], [-5.77, 5.77, -3.4], [1.923, 7.693, -2.04], [-1.923, 3.846, -2.04], [-1.923, 7.693, -2.04], [-5.77, 3.846, -2.04], [-5.77, 7.693, -2.04], [-3.846, 7.693, -0.68], [-7.693, 3.846, -0.68], [0.0, 3.846, -0.68], [0.0, 7.693, -0.68], [-3.846, 3.846, -0.68], [-3.846, 9.616, 0.68], [0.0, 1.923, 0.68], [0.0, 5.77, 0.68], [0.0, 9.616, 0.68], [-3.846, 5.77, 0.68], [-1.923, 5.77, 2.04], [-1.923, 9.616, 2.04], [-5.77, 5.77, 2.04], [1.923, 5.77, 2.04], [-1.923, 1.923, 2.04], [-1.923, 7.693, 3.4], [-5.77, 3.846, 3.4], [-5.77, 7.693, 3.4], [1.923, 7.693, 3.4], [-1.923, 3.846, 3.4], [0.0, 3.846, 4.76], [0.0, 7.693, 4.76], [-3.846, 3.846, 4.76], [-3.846, 7.693, 4.76], [-3.846, 11.539, 4.76], [-0.006, 5.775, 6.184], [-0.058, 9.601, 6.103], [-3.812, 5.78, 6.106], [-3.896, 9.615, 6.12], [0.054, 1.926, 6.097], [-1.922, 1.89, 7.34], [-5.695, 5.78, 7.458], [-2.004, 9.636, 7.472], [-1.954, 5.811, 7.561], [1.928, 5.759, 7.591], [-2.065, 3.713, 8.781], [-5.653, 7.613, 8.948], [-5.754, 3.863, 8.811], [-2.019, 7.846, 8.999], [2.041, 7.8, 8.91], [-0.062, 3.027, 9.864], [-0.136, 5.765, 9.888], [-3.936, 3.275, 10.202], [0.125, 8.565, 10.09], [0.149, 0.684, 10.216], [-3.86, 7.494, 10.542], [-1.478, 8.797, 12.408], [2.326, 7.003, 12.325], [-3.39, 5.085, 12.425], [-2.402, 2.166, 12.844], [-4.33, 7.966, 13.028], [0.512, 3.069, 12.591], [-6.26, 4.012, 12.48], [-0.491, 5.921, 12.751], [-3.301, 9.993, 14.562], [-4.368, 3.104, 14.552], [-2.322, 6.879, 14.628], [0.413, 7.783, 14.584], [-5.342, 5.766, 14.642], [-1.416, 4.197, 14.625], [1.306, 5.141, 14.66], [-0.366, 1.035, 14.581], [-4.329, 7.892, 16.542], [-0.478, 5.964, 17.214], [-6.259, 4.063, 17.247], [-2.412, 2.111, 16.374], [-3.369, 4.995, 16.793], [0.472, 3.069, 16.749], [-1.45, 8.865, 16.751], [2.406, 6.945, 16.789], [-2.559, 7.02, 18.92], [1.58, 4.916, 18.93], [-4.202, 2.996, 18.932], [-0.629, 1.255, 18.952], [-5.208, 6.187, 18.943], [-1.534, 3.822, 18.957], [-3.465, 9.604, 18.93], [0.569, 8.113, 18.94], [-4.32, 7.887, 21.317], [-0.483, 5.97, 20.602], [-6.268, 4.039, 20.619], [-2.401, 2.136, 21.465], [-3.385, 4.997, 21.063], [0.491, 3.09, 21.163], [-1.447, 8.857, 21.118], [2.394, 6.927, 21.08]]}, "structure_relaxed_in_r2scan": {"lattice_angstrom": [[3.846, 7.693, 0.0], [-7.693, 3.846, 0.0], [1.978, -3.147, 39.724]], "species": ["Ga", "Ga", "Ga", "Ga", "Ga", "Ga", "Ga", "Ga", "Ga", "Ga", "Ga", "Er", "Er", "Er", "Er", "Ga", "Si", "Si", "Si", "Si", "Er", "Si", "Si", "Si", "Si", "Si", "Si", "Si", "Si", "Si", "Si", "Si", "Si", "Si", "Si", "Si", "Si", "Si", "Si", "Si", "Si", "Si", "Si", "Si", "Si", "Si", "Si", "Si", "Si", "Si", "Si", "Si", "Si", "Si", "Si", "Si", "Si", "Si", "Si", "Si", "Si", "Si", "Si", "Si", "Si", "Si", "Si", "Si", "Si", "Si", "Si", "Si", "Si", "Si", "Si", "Si", "Si", "Si", "Si", "Si", "Si", "Si", "Si", "Si", "Si", "Si", "Si", "Si", "Si", "Si", "Si", "Si", "Si", "Si", "Si", "Si", "Si", "Si", "Si", "Si", "Si", "Si", "Er", "Si", "Si", "Si", "Si", "Er", "Er", "Er", "Ga", "Ga", "Er", "Ga", "Ga", "Ga", "Ga", "Ga", "Ga", "Ga", "Ga", "Ga", "Ga", "Ga", "Ga", "Ga", "Ga", "Er", "Er", "Er", "Er", "Ga", "Ga", "Ga", "Ga", "Ga", "Ga", "Ga", "Ga", "Ga", "Ga", "Ga", "Ga", "Er", "Er", "Er", "Er"], "cartesian_positions_angstrom": [[-4.628, 10.12, -16.87], [-5.443, 3.444, -16.846], [-2.645, 4.413, -16.842], [-0.801, 8.384, -16.857], [-6.441, 6.386, -16.805], [-1.606, 1.714, -16.823], [-3.652, 7.358, -16.82], [0.218, 5.16, -16.73], [1.17, 7.39, -15.294], [-4.574, 5.458, -15.06], [-2.617, 9.202, -14.985], [-7.448, 4.268, -14.848], [-1.687, 6.332, -14.827], [-3.542, 2.575, -14.676], [-5.489, 8.393, -14.437], [-0.538, 3.246, -14.568], [1.839, 7.116, -12.979], [-1.956, 4.359, -12.831], [-5.794, 2.964, -12.771], [-1.882, 8.281, -12.667], [-5.733, 5.772, -12.351], [0.05, 3.942, -11.699], [3.742, 7.616, -11.637], [-3.937, 7.812, -11.672], [0.086, 7.679, -11.538], [-3.818, 3.727, -11.541], [-0.047, 1.962, -10.272], [0.011, 5.75, -10.203], [-3.793, 5.828, -10.246], [-3.906, 9.606, -10.171], [0.068, 9.568, -10.135], [-5.77, 5.777, -8.911], [-1.899, 5.761, -8.85], [-1.931, 9.608, -8.866], [-1.883, 1.914, -8.795], [1.896, 5.786, -8.804], [-5.766, 3.853, -7.521], [1.914, 3.836, -7.498], [-1.937, 7.695, -7.49], [-1.915, 3.854, -7.471], [1.934, 7.689, -7.443], [-0.01, 7.697, -6.118], [-3.853, 3.847, -6.13], [-3.857, 7.687, -6.125], [-7.672, 3.847, -6.118], [0.007, 3.846, -6.116], [0.0, 9.616, -4.76], [-3.846, 5.77, -4.76], [-3.846, 9.616, -4.76], [0.0, 1.923, -4.76], [0.0, 5.77, -4.76], [1.923, 5.77, -3.4], [-1.923, 1.923, -3.4], [-1.923, 5.77, -3.4], [-1.923, 9.616, -3.4], [-5.77, 5.77, -3.4], [1.923, 7.693, -2.04], [-1.923, 3.846, -2.04], [-1.923, 7.693, -2.04], [-5.77, 3.846, -2.04], [-5.77, 7.693, -2.04], [-3.846, 7.693, -0.68], [-7.693, 3.846, -0.68], [0.0, 3.846, -0.68], [0.0, 7.693, -0.68], [-3.846, 3.846, -0.68], [-3.846, 9.616, 0.68], [0.0, 1.923, 0.68], [0.0, 5.77, 0.68], [0.0, 9.616, 0.68], [-3.846, 5.77, 0.68], [-1.923, 5.77, 2.04], [-1.923, 9.616, 2.04], [-5.77, 5.77, 2.04], [1.923, 5.77, 2.04], [-1.923, 1.923, 2.04], [-1.923, 7.693, 3.4], [-5.77, 3.846, 3.4], [-5.77, 7.693, 3.4], [1.923, 7.693, 3.4], [-1.923, 3.846, 3.4], [0.0, 3.846, 4.76], [0.0, 7.693, 4.76], [-3.846, 3.846, 4.76], [-3.846, 7.693, 4.76], [-3.846, 11.539, 4.76], [0.022, 5.772, 6.166], [-0.052, 9.603, 6.113], [-3.806, 5.775, 6.116], [-3.872, 9.622, 6.134], [0.051, 1.919, 6.095], [-1.915, 1.857, 7.359], [-5.705, 5.773, 7.453], [-1.982, 9.659, 7.508], [-1.911, 5.803, 7.538], [1.936, 5.775, 7.585], [-1.996, 3.71, 8.75], [-5.644, 7.622, 8.893], [-5.741, 3.892, 8.869], [-1.951, 7.836, 8.99], [2.009, 7.794, 8.958], [0.001, 3.031, 9.896], [-0.147, 5.751, 9.934], [-3.85, 3.338, 10.191], [0.123, 8.594, 10.194], [0.134, 0.69, 10.268], [-3.811, 7.312, 10.396], [-1.62, 8.943, 12.434], [2.09, 7.216, 12.36], [-3.592, 5.179, 12.457], [-2.587, 2.334, 12.598], [-4.57, 8.164, 12.625], [0.278, 3.206, 12.655], [-6.449, 4.156, 12.652], [-0.724, 6.068, 12.784], [-3.593, 9.967, 14.466], [-4.454, 3.163, 14.51], [-2.648, 7.106, 14.516], [0.282, 8.034, 14.522], [-5.417, 6.169, 14.56], [-1.682, 4.183, 14.58], [1.231, 5.235, 14.566], [-0.688, 1.222, 14.548], [-4.505, 8.022, 16.637], [-0.671, 6.099, 16.662], [-6.446, 4.189, 16.669], [-2.582, 2.238, 16.606], [-3.56, 5.134, 16.637], [0.292, 3.198, 16.607], [-1.633, 8.994, 16.61], [2.22, 7.069, 16.654], [-2.591, 7.072, 18.701], [1.3, 5.101, 18.694], [-4.523, 3.191, 18.711], [-0.687, 1.321, 18.712], [-5.453, 6.133, 18.716], [-1.641, 4.098, 18.719], [-3.536, 9.899, 18.698], [0.317, 8.096, 18.715], [-4.491, 8.016, 20.802], [-0.643, 6.078, 20.69], [-6.424, 4.162, 20.678], [-2.568, 2.238, 20.853], [-3.549, 5.123, 20.774], [0.323, 3.198, 20.819], [-1.62, 8.971, 20.815], [2.245, 7.054, 20.755]]}}], "notes_on_the_results": {"notes": ["the search could add or remove atoms at the chemical potentials given, as if from a reservoir, and the interface energy includes what that gained; had the two crystals been their only source, with pure elements left over, the same cells would give 1.37 J/m², or less if those elements reacted in turn"]}, "run_times": ["structure search with the learned potential PET-MAD (147 atoms): 823 s on 16 vCPUs (AMD EPYC).", "r²SCAN relaxation in our DFT code (147 atoms): 466 s on 16 vCPUs (Intel Xeon).", "r²SCAN single point in our DFT code (147 atoms): 1,423 s on 16 vCPUs (Intel Xeon)."]}